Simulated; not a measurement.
{"formula": "Ti3AlC", "space_group": "Cmcm", "property": "surface energy and work function", "of": {"face": "(0 1 0)", "termination": "half a plane of Al, with 2 Ti at 1.33 Å beneath it as cut"}, "method": {"name": "r²SCAN on a slab", "program": "dft", "known_error": "In our r²SCAN tests, work functions were 0.2 eV too low on average and up to 0.7 (37 faces of 16 crystals), and five elements' mean surface energies within 21% of measurement; compounds' are untested."}, "notes": ["The surface stress is rough: in our test on one face of a metal, it went from 0.8 to 1.9 N/m with the mesh and the thickness.", "The cut leaves half of one plane on each side, and a face that ends in a whole plane can have very different values.", "The cut breaks 37.7 Ti–Al (2.74 to 3.07 Å) and 15.1 Ti–Ti (3.14 Å) bonds per nm², for the two new faces together.", "The slab is bare and stoichiometric. A learned potential (PET-OMat) chose its cut and starting positions, from which r²SCAN relaxed it. A reconstruction may have been missed, and no other thickness was tried."], "structure": {"cell": {"a": 3.11, "b": 10.825, "c": 8.527}, "sites": [["Ti", "4c", 0, 0.0335, 0.25], ["Ti", "8f", 0, 0.3728, 0.0354], ["Al", "4c", 0, 0.7502, 0.25], ["C", "4a", 0, 0, 0]], "relaxed_in": "r²SCAN", "starting_structure": "a calculated one from the Open Quantum Materials Database", "slab": {"atoms": 30, "thickness_A": 16.2, "surface_cell": {"a": 3.11, "b": 8.53, "gamma": 90.0}}}, "values": {"surface_energy_J_per_m2": 2.11, "work_function_eV": 4.07, "tensile_surface_stress_averaged_over_directions_N_per_m": 2.7, "outer_atoms_move_out_from_slab_middle_A": {"Al": -0.11}}, "ground_state": {"method": "r²SCAN", "program": "dft", "energy_above_hull_meV_per_atom": 0, "magnetic_order": "none"}, "notes_on_the_results": {"notes": ["Another cut of this face gives 2.2 J/m², as the mean of its two sides."]}, "run_times": {"this_property": ["The learned potential PET-OMat, first guess at the structure, which DFT may not use (10 atoms): 7 s on 4 vCPUs (AMD EPYC).", "The learned potential PET-OMat, screening and relaxations of candidate slabs, 3 runs (at most 112 atoms): from 38 s (1 face) to 6.1 min (14 faces) on 16 vCPUs, summing to 7.5 min.", "r²SCAN relaxation in a fixed cell, 5 runs (cell with vacuum): from 25 s (20 atoms, 84 k-points, 4 steps) to 84 s (30 atoms, 48 k-points, 6 steps) on 16 vCPUs (AMD EPYC), summing to 4.3 min.", "r²SCAN single point, 8 runs: from 19 s (10 atoms, 1,512 k-points) to 1.7 min (30 atoms, 108 k-points, cell with vacuum) on 16 vCPUs (AMD EPYC), summing to 6.7 min.", "Together these used 4.9 vCPU-hours.", "These runs were for 5 cuts of its faces together."]}}